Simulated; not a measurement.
{"formula": "La6ZnN2", "space_group": "I4/mmm", "property": "orbital make-up of the electronic states", "method": {"name": "r²SCAN+rVV10, with Löwdin's projections of the states", "program": "our DFT code", "known_error": "In our tests on 61 crystals, our DFT code and VASP agreed within 0.05 eV on a centre and 1 point on a share nine times in ten, but another choice of orbitals often changes a share by 10 to 60% of itself, and typically moves a centre by 0.1 eV, or by 0.3 for an early metal's d and 0.7 for a metal's p."}, "notes": ["Our DFT code projects the states on free atoms' orbitals, made orthogonal by Löwdin's method, and our own script averages over energy, so counts and shares are approximate."], "caution": "The crystal's structure or ground state is in some doubt; see the notes after the results.", "values": {"filled_shells": null, "shares_at_the_fermi_level_percent": null}, "structure": {"cell": {"a": 5.353, "c": 16.43}, "sites": [["La", "4e", 0, 0, 0.2472], ["La", "8g", 0, 0.5, 0.1044], ["Zn", "2a", 0, 0, 0], ["N", "4d", 0, 0.5, 0.25]], "relaxed_in": "r²SCAN+rVV10", "starting_structure": "a calculated one from the Alexandria database"}, "ground_state": {"method": "r²SCAN+rVV10", "program": "our DFT code", "energy_above_hull_meV_per_atom": 87, "magnetic_order": "ferromagnetic", "kind_of_order_is_decided_in_this_method": false}, "notes_on_the_results": {"notes": ["A run for this analysis departs from the ground state's: a moment differs by 0.24 μB. So one of the two isn't converged, or they are in different states. For that reason its figures, which follow, don't count as the crystal's values. Filled states per atom, of the shells that this analysis covers, with their centre, and in brackets their mean energies around the 10% and the 90% mark: La 5d, 2.1 electrons at −1.41 eV (−3.70 to −0.20); La 4f, 0.2 electrons at −1.54 eV (−3.45 to −0.16); Zn 3d, 9.9 electrons at −7.16 eV (−7.20 to −7.13); N 2p, 3.8 electrons at −2.97 eV (−3.76 to −2.23). Energies are from the Fermi level, and states are counted down to −12 eV, or −17 for Zn 3d. A shell may have gaps between its marks, and a little weight in a distant band can pull either one far out. The d shell of La is wide enough to take in part of its neighbours' states, so its count can be too high. The f shell of La is empty in the free atom, so what is counted in it is mixed in from other states, and depends much on the projection.", "A run for this analysis departs from the ground state's: a moment differs by 0.24 μB. So one of the two isn't converged, or they are in different states. For that reason its figures, which follow, don't count as the crystal's values. States at the Fermi level, per eV and per atom of each element: La 5d 1.056, La 4f 0.114, Zn 3d 0.014 and N 2p 0.100. So the states there are 77% La 5d, 8% La 4f, 2% N 2p and 12% in other orbitals. The d shell of La is wide enough to take in part of its neighbours' states, so its share can be too high. The f shell of La is empty in the free atom, so its share depends much on the projection. All the states, of both spins, per eV and atom: 0.913 at the Fermi level. Below it they average 0.947 over 0.3 eV and 0.797 over 1.5 eV, and above it 0.975 and 0.864. Within 1.5 eV of the Fermi level, and averaged over about 0.1 eV, that density is highest (1.05) at the upper end of that range. It is lowest (0.41) at the lower end of that range.", "The remaining notes are on the crystal's structure and ground state.", "The magnetic order is undecided, since a rougher run with opposed spins, which are slight within the atomic spheres, ended near or below parallel spins and wasn't followed up. DFT often gives a metal weak moments that the real one lacks, so this one's may not be real."]}, "run_times": {"this_property": ["Our DFT code, r²SCAN+rVV10 single point with density of states, 2 runs (9 atoms, 13×13×13 k-mesh for the density of states, spin-polarised): 57 s (7×7×7 k-mesh) and 1.9 min (11×11×11 k-mesh) on 16 vCPUs (AMD EPYC)."]}}